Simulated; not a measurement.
{"formula": "ScZr2Zn6", "space_group": "P6/mmm", "property": "electric field gradients and quadrupole couplings", "method": {"name": "r²SCAN", "program": "dft", "known_error": "In our tests on 74 crystals, 83 quadrupole couplings of various elements lay typically 10% from the measured ones, and within 25% four times in five, though small ones can be far off."}, "notes": ["The gradients are for atoms at rest. Vzz is the tensor's principal value of largest size. A coupling is the size of eQVzz/h, for the isotope's tabulated quadrupole moment Q (Stone, IAEA, INDC(NDS)-0833, 2021)."], "caution": "Some of these results are doubtful; see the notes after them.", "structure": {"cell": {"a": 7.429, "c": 3.209}, "sites": [["Sc", "1a", 0, 0, 0], ["Zr", "2c", "1/3", "2/3", 0], ["Zn", "6k", 0.3337, 0, 0.5]], "relaxed_in": "r²SCAN", "starting_structure": "a calculated one from the Alexandria database"}, "values": {"sites": {"Sc": {"Vzz_1e21_V_per_m2": -2.82, "asymmetry": 0.0, "Vzz_axis": "along c (towards a neighbouring Sc)", "isotope": "45Sc", "quadrupole_coupling_size_MHz": 15.0, "highest_NQR_line_MHz": 3.21}, "Zr": {"Vzz_1e21_V_per_m2": -11.4, "asymmetry": 0.0, "isotope": "91Zr", "quadrupole_coupling_size_MHz": 48.5, "highest_NQR_line_MHz": 14.5}, "Zn": {"Vzz_1e21_V_per_m2": 5.9, "asymmetry": 0.39, "isotope": "67Zn", "quadrupole_coupling_size_MHz": 17.4, "highest_NQR_line_MHz": 5.08}}}, "ground_state": {"method": "r²SCAN", "program": "dft", "energy_above_hull_meV_per_atom": 17, "magnetic_order": "none"}, "notes_on_the_results": {"notes": ["At Zr and Zn, a coarser mesh of k-points may change the gradient by up to a quarter, or by 0.04 × 10²¹ V/m² where it is small."]}, "run_times": {"this_property": ["r²SCAN single point with electric field gradients (9 atoms, 3,025 k-points): 14 s on 16 vCPUs (AMD EPYC).", "r²SCAN single point with electric field gradients (9 atoms, 1,620 k-points): 26 s on 4 vCPUs (AMD EPYC).", "Together these used 5.5 vCPU-minutes."]}}